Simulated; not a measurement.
{"material": "amorphous Si₄₁C₂₅B₂₃H₁₁ at 2.275 g/cm³", "family": "covalent amorphous films", "design": {"base": "Si", "second": "B", "second_percent": 23, "third": "C", "third_percent": 25, "fourth": "H", "fourth_percent": 11, "packing": 94}, "nominal_atomic_percent": {"B": 23.0, "C": 25.0, "H": 11.0, "Si": 41.0}, "method": "One cell of this glass, which learned potentials quenched from the melt and DFT then relaxed. One cell's values scatter about the glass's. Springs hindered gas molecules from forming while it was hot, and where there is Si they also hinder any O from bonding to C or H. The density is an input. So fast a quench leaves far more dangling bonds than a real film has, and the composition may really crystallise or unmix. VASP then calculated the cells in r²SCAN+rVV10 at one k-point, without spin. A cell counts as relaxed if no force is over 0.15 eV/Å. A learned potential proposes how the ions follow a strain or a field, and directions in which it slides are pinned. That can leave one cell's modulus a fifth too high. The moduli are Voigt's averages, an upper bound. Neighbours are counted within 0.4 Å of the sum of their covalent radii but not across four-membered rings, and their means are over the atoms other than hydrogen. The mean bond length averages each kind of bond's median, and leaves out bonds to hydrogen. The formation energy is from the elements' crystals and molecules, whose runs had their own cutoff and k-meshes, with no correction. The electrons' responses are plain r²SCAN's. The spectrum is of independent electrons on a finer mesh, with the empty bands raised by HSE06's shift. The index is at 633 nm, from ε∞ in a finite field, with that spectrum's dispersion. A defect's absorption can pull a cell's index below √ε∞.", "check_against_measurements": {"summary": "Against measurements on deposited films, at their measured densities, this method's mean error, and its root-mean-square error in a change, were: Young's modulus 15% high and 31% (9 cases, and 4 with no value); index 31% high and 76% (10 cases, and 7 with no value); dielectric constant κ 4% low and 23% (13 cases, and 1 with no value). Over amorphous materials of all sorts, they were 1% high and 2% for 50 bond lengths, and 1% high and 13% for 53 coordination numbers. The index did no better than predicting no change. No formation energy or thermal conductivity was compared.", "properties": {"Young's modulus": {"bar": "missed, with an error in a change of 31%, against a bar of 22% and 143% for predicting no change", "least_change_taken_as_resolved": "37%"}, "dielectric constant κ": {"bar": "missed, with an error in a change of 23%, against a bar of 15% and 40% for predicting no change", "least_change_taken_as_resolved": "27%"}, "mean bond length": {"bar": "missed, with an error in a change of 2.7% among films, against a bar of 2% and 22% for predicting no change", "least_change_taken_as_resolved": "4%"}, "mean coordination number": {"bar": "missed, with an error in a change of 13% (15% among films), against a bar of 10% and 69% for predicting no change", "least_change_taken_as_resolved": "17%"}}, "failed": {"refractive index": "an error in a change of 76%, against a bar of 3.5% and 18% for predicting no change"}}, "atoms_in_the_cell": {"B": 24, "C": 27, "H": 12, "Si": 44}, "density_g_per_cm3": 2.275, "youngs_modulus_gpa": 160.217, "mean_coordination": 4.116, "mean_bond_length_angstrom": 1.982, "formation_energy_ev_per_atom": 0.208, "pressure_gpa": -7.16, "static_dielectric_constant": 12.723, "refractive_index": 3.317, "bulk_modulus_gpa": 81.552, "shear_modulus_gpa": 68.319, "electronic_dielectric_constant": 9.911, "hse06_gap_between_levels_at_gamma_ev": 1.155, "failures": [], "structure_from_the_learned_potential": {"cubic_cell_side_angstrom": 11.016, "positions_angstrom": {"B": [[7.55, 8.08, 6.238], [3.452, 2.602, 6.511], [3.562, 9.145, 7.718], [4.671, 10.095, 6.701], [5.551, 7.59, 0.508], [3.997, 10.738, 8.186], [4.695, 4.971, 10.741], [2.411, 3.821, 9.802], [3.603, 8.956, 5.862], [5.196, 8.459, 3.223], [3.407, 10.599, 5.414], [9.121, 0.001, 1.669], [8.26, 8.199, 1.504], [4.186, 8.662, 0.02], [9.64, 2.826, 1.849], [1.004, 4.942, 5.698], [7.999, 4.961, 7.69], [6.313, 2.633, 9.324], [1.354, 10.685, 0.177], [7.423, 1.773, 8.47], [7.824, 0.557, 7.434], [5.514, 4.1, 9.429], [2.348, 10.731, 7.83], [3.509, 0.671, 6.855]], "C": [[5.505, 5.992, 0.769], [0.206, 5.737, 0.533], [3.083, 5.113, 10.382], [2.979, 6.542, 2.236], [5.708, 7.02, 3.642], [10.459, 10.243, 4.497], [5.016, 5.039, 6.02], [10.468, 5.219, 5.61], [6.461, 2.559, 5.239], [6.98, 8.412, 0.473], [0.201, 7.216, 3.5], [8.459, 6.65, 1.974], [1.978, 4.79, 4.491], [9.114, 9.422, 2.222], [4.207, 0.413, 4.238], [2.014, 11.013, 6.251], [7.294, 10.7, 4.654], [0.394, 8.054, 6.597], [10.315, 4.068, 2.842], [7.684, 4.823, 4.402], [1.316, 1.85, 4.022], [8.499, 7.826, 4.925], [9.757, 1.285, 2.27], [9.498, 2.232, 5.172], [2.1, 3.631, 1.637], [4.72, 4.034, 3.192], [3.192, 7.493, 5.331]], "H": [[10.198, 10.952, 9.112], [1.819, 0.882, 10.978], [1.533, 10.999, 8.648], [1.482, 4.977, 6.802], [4.552, 9.811, 0.042], [6.197, 7.527, 6.132], [2.149, 3.629, 8.658], [6.781, 9.481, 0.345], [10.21, 8.246, 0.026], [4.575, 0.028, 9.17], [0.181, 10.683, 10.981], [8.485, 0.138, 0.654]], "Si": [[10.413, 3.851, 10.94], [8.236, 7.153, 7.881], [10.281, 5.944, 2.204], [10.45, 2.231, 6.84], [9.439, 4.051, 4.502], [10.342, 7.103, 5.183], [3.547, 8.338, 1.965], [10.54, 1.094, 3.932], [3.801, 2.89, 1.942], [5.664, 10.283, 3.911], [5.543, 2.841, 0.159], [7.366, 5.465, 0.877], [1.134, 3.58, 3.234], [9.967, 5.183, 7.384], [6.854, 7.795, 9.633], [10.58, 7.312, 8.183], [1.478, 2.739, 0.109], [7.831, 1.339, 5.531], [7.114, 5.345, 9.462], [10.9, 9.099, 2.99], [9.12, 3.36, 8.73], [0.269, 7.362, 10.494], [4.544, 7.99, 9.113], [4.74, 5.82, 2.477], [3.281, 6.063, 8.732], [1.616, 1.883, 5.917], [0.235, 9.978, 6.193], [2.061, 6.635, 3.872], [2.233, 7.611, 6.99], [7.544, 3.218, 1.479], [2.181, 8.933, 10.787], [4.798, 1.811, 5.325], [2.076, 5.402, 0.934], [1.815, 10.053, 2.058], [2.824, 0.971, 3.089], [8.694, 9.575, 4.106], [9.795, 0.128, 7.693], [4.941, 6.772, 5.361], [6.544, 3.53, 3.562], [4.274, 4.237, 7.614], [7.603, 6.594, 3.743], [3.765, 4.15, 4.85], [6.803, 4.346, 6.019], [6.779, 10.03, 6.511]]}}, "structure_relaxed_by_dft": {"cubic_cell_side_angstrom": 11.016, "positions_angstrom": {"B": [[7.61, 8.029, 6.232], [3.383, 2.676, 6.506], [3.642, 9.157, 7.664], [4.808, 9.767, 6.493], [5.544, 7.546, 0.537], [4.2, 10.808, 7.797], [4.639, 4.98, 10.75], [2.105, 3.935, 9.779], [3.606, 8.9, 5.8], [5.19, 8.414, 3.252], [3.374, 10.626, 5.45], [8.997, 10.983, 1.788], [8.234, 8.167, 1.518], [4.223, 8.617, 0.027], [9.467, 2.7, 2.087], [0.971, 4.966, 5.719], [7.983, 4.996, 7.746], [6.162, 2.594, 9.259], [1.675, 10.786, 0.123], [7.178, 1.607, 8.426], [7.824, 0.489, 7.463], [5.476, 4.071, 9.493], [2.457, 10.667, 7.806], [3.22, 0.883, 6.853]], "C": [[5.476, 5.956, 0.785], [0.197, 5.883, 0.514], [3.038, 5.133, 10.378], [2.97, 6.532, 2.25], [5.694, 6.984, 3.647], [10.466, 10.217, 4.521], [5.004, 5.042, 6.048], [10.432, 5.237, 5.625], [6.45, 2.542, 5.3], [6.963, 8.396, 0.528], [0.194, 7.203, 3.474], [8.427, 6.619, 1.98], [1.92, 4.792, 4.503], [9.095, 9.381, 2.231], [4.183, 0.428, 4.294], [1.975, 10.991, 6.259], [7.319, 10.685, 4.673], [0.403, 8.074, 6.586], [10.252, 4.021, 2.831], [7.651, 4.792, 4.421], [1.309, 1.844, 4.04], [8.519, 7.792, 4.913], [9.694, 1.215, 2.378], [9.5, 2.222, 5.236], [2.042, 3.683, 1.637], [4.663, 3.997, 3.218], [3.159, 7.432, 5.264]], "H": [[10.219, 10.858, 9.149], [2.592, 0.52, 10.899], [1.705, 10.854, 8.7], [1.462, 5.031, 6.822], [4.569, 9.784, 0.045], [6.282, 7.497, 6.15], [1.998, 3.702, 8.606], [6.759, 9.468, 0.406], [10.251, 8.457, 0.013], [4.91, 0.162, 8.682], [0.537, 11.016, 10.834], [8.196, 0.166, 0.893]], "Si": [[10.866, 4.316, 10.387], [8.276, 7.182, 7.915], [10.236, 5.924, 2.183], [10.415, 2.241, 6.931], [9.412, 4.039, 4.524], [10.341, 7.104, 5.148], [3.548, 8.315, 1.949], [10.541, 1.053, 3.975], [3.732, 2.883, 1.916], [5.616, 10.211, 4.162], [5.492, 2.758, 0.151], [7.326, 5.411, 0.915], [1.079, 3.583, 3.233], [9.974, 5.265, 7.419], [6.875, 7.79, 9.669], [10.624, 7.371, 8.202], [1.33, 2.759, 0.133], [7.831, 1.319, 5.565], [7.04, 5.394, 9.514], [10.905, 9.095, 2.978], [9.159, 3.481, 8.736], [0.288, 7.521, 10.538], [4.578, 8.027, 9.094], [4.705, 5.776, 2.492], [3.292, 6.1, 8.743], [1.554, 1.911, 5.925], [0.218, 9.983, 6.21], [2.022, 6.612, 3.857], [2.248, 7.615, 6.945], [7.499, 3.153, 1.454], [2.239, 8.943, 10.793], [4.77, 1.823, 5.389], [2.074, 5.45, 0.943], [1.841, 10.053, 2.063], [2.81, 0.979, 3.105], [8.709, 9.551, 4.11], [9.819, 0.127, 7.742], [4.924, 6.755, 5.362], [6.506, 3.509, 3.559], [4.215, 4.252, 7.625], [7.604, 6.557, 3.746], [3.705, 4.15, 4.883], [6.796, 4.348, 6.049], [6.884, 9.95, 6.504]]}}, "run_times": ["melt and quenches on learned NEPs in LAMMPS, and an anneal on PET-MAD-S 1.6, 6 runs (105 to 111 atoms): 5,521 to 6,223 s each on 4 vCPUs (AMD EPYC).", "r²SCAN+rVV10 relaxation in VASP, 6 runs (105 to 111 atoms): 576 to 1,477 s each on 16 vCPUs (AMD EPYC, Intel Xeon).", "r²SCAN response to a field in VASP, with no result, 2 runs: 66 to 1,960 s each on 16 vCPUs (AMD EPYC, Intel Xeon).", "r²SCAN+rVV10 elastic constants in VASP, 6 runs (105 to 111 atoms): 610 to 1,596 s each on 16 vCPUs (AMD EPYC, Intel Xeon).", "HSE06 levels in VASP, 4 runs (107 to 110 atoms): 61 to 117 s each on 16 vCPUs (AMD EPYC).", "r²SCAN optical spectrum in VASP, 4 runs (107 to 110 atoms): 255 to 854 s each on 16 vCPUs (AMD EPYC, Intel Xeon).", "r²SCAN response to a field in VASP, 2 runs (107 atoms): 747 to 889 s each on 16 vCPUs (AMD EPYC).", "r²SCAN+rVV10 force constants in VASP, 2 runs (107 atoms): 607 to 961 s each on 16 vCPUs (AMD EPYC)."]}